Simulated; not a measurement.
{"formula": "MoRh", "space_group": "Pmma", "property": "orbital make-up of the electronic states", "method": {"name": "r²SCAN, with Löwdin's projections of the states", "program": "our DFT code", "known_error": "In our tests on 61 crystals, our DFT code and VASP agreed within 0.05 eV on a centre and 1 point on a share nine times in ten, but another choice of orbitals often changes a share by 10 to 60% of itself, and typically moves a centre by 0.1 eV, or by 0.3 for an early metal's d and 0.7 for a metal's p."}, "notes": ["Our DFT code projects the states on free atoms' orbitals, made orthogonal by Löwdin's method, and our own script averages over energy, so counts and shares are approximate.", "A shell's centre is the mean energy of the middle 80% of its filled states, over all its element's atoms, and its marks are the means around their 10% and 90% points. Its count includes its share of the bonds, so a formally empty shell has one too.", "Energies are from the Fermi level, and states are counted down to −12 eV, or −17 for Mo 4d. A shell may have gaps between its marks, so its centre is a mean and needn't be a level. Weight in a distant band can pull a mark far out, and the centre too.", "Densities of states are of both spins, and are converged to about 5%, except beside narrow peaks and in dips. Those at the Fermi level are averaged over about 0.1 eV, so beside a steep edge they take in its tail.", "The rest of the states lies in shells that aren't named, such as most elements' outer s, or in no orbital, as between the atoms. Most metals' empty p shells aren't projected on, so their neighbours' counts and shares take in part of that weight."], "structure": {"cell": {"a": 4.406, "b": 2.734, "c": 4.807}, "sites": [["Mo", "2e", 0.25, 0, 0.1709], ["Rh", "2f", 0.25, 0.5, 0.6738]], "relaxed_in": "r²SCAN", "starting_structure": "a calculated one from the Materials Project"}, "values": {"filled_shells": {"Mo 4d": {"electrons_per_atom": 5.2, "centre_eV": -2.57, "lower_mark_eV": -5.2, "upper_mark_eV": -0.4}, "Rh 4d": {"electrons_per_atom": 8.1, "centre_eV": -3.14, "lower_mark_eV": -5.1, "upper_mark_eV": -1.0}}, "states_at_the_fermi_level_per_eV_per_atom": 0.74, "mean_states_per_eV_per_atom_in_ranges_from_the_fermi_level": {"−1.5 to 0 eV": 1.13, "−0.3 to 0 eV": 0.94, "0 to 0.3 eV": 0.63, "0 to 1.5 eV": 0.69}, "shares_at_the_fermi_level_percent": {"Mo 4d": 57, "Rh 4d": 31, "the rest": 12}, "states_at_the_fermi_level_per_eV_per_atom_of_its_element": {"Mo 4d": 0.84, "Rh 4d": 0.46}}, "ground_state": {"method": "r²SCAN", "program": "our DFT code", "energy_above_hull_meV_per_atom": 0, "magnetic_order": "none"}, "notes_on_the_results": {"notes": ["Within 1.5 eV of the Fermi level the density of states, per eV and atom and averaged over about 0.1 eV, is highest (1.39) at −1.20 eV. Within 1.5 eV of the Fermi level it is lowest (0.51) at +0.55 eV."]}, "run_times": {"this_property": ["Our DFT code, r²SCAN single point with density of states (4 atoms, 832 k-points, 5,040-point k-mesh for the density of states): 39 s on 4 vCPUs (Intel Xeon)."]}}